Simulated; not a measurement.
{"formula": "Ag2In2SeS3", "space_group": "C2", "property": "point defect", "of": {"defect": "Sm on Ag's site"}, "method": {"name": "r²SCAN+rVV10 supercell at one k-point, searched from several starting structures in PBEsol, corrected for its size, and set against HSE06's band edges, with the 4f electrons of Sm held in the core, as many as Sm³⁺ has", "program": "VASP 6.6.1, with our DFT code for the band edges and the permittivity, and pydefect 0.10.1 for the correction", "known_error": "This sort of defect wasn't checked systematically, but donors' levels deeper than 0.1 eV were 0.4 eV from measured ones on average, and anion vacancies' 0.6 eV; any level at which the 4f shell of Sm gains or loses an electron is missing, and so is any charge that needs one; formation energies were 0.5 eV off for Schottky and Frenkel pairs, nearly all in halides, and a like calculation of neutral oxygen vacancies was 0.8 eV off."}, "notes": ["Charges from +2 to 0 were calculated, in a supercell of 48 atoms whose images lie 10.9 Å apart. There, at one mean-value k-point, away from Γ, VASP relaxed ten defect structures with PBEsol, and then, with r²SCAN+rVV10, the best at each charge that the defect held. A relaxation stops, often at its first step in the second functional, once it is predicted to gain under 4 meV more in the first or 8 meV in the second, and that gain is counted. One that runs out of steps may have up to 50 meV left. The size correction (after Kumagai and Oba) uses a static permittivity of 9.8 to 10.5 by axis.", "Only the nearest neighbours are listed, so longer bonds may be left out.", "The remaining notes are on the crystal's structure and ground state.", "r²SCAN+rVV10 puts Cu's and Ag's filled d levels too high, so such a compound's gap is typically 0.6 to 1.1 eV too narrow, and can close."], "caution": "Some of these results are doubtful; see the notes after them.", "structure": {"cell": {"a": 12.827, "b": 5.879, "c": 5.974, "beta": 117.4}, "sites": [["Ag", "4c", 0.1346, 0, 0.8647], ["In", "4c", 0.1251, 0.4866, 0.377], ["Se", "2a", 0, 0.7459, 0], ["S", "2b", 0, 0.2502, 0.5], ["S", "4c", 0.2479, 0.2338, 0.2631]], "relaxed_in": "r²SCAN+rVV10", "starting_structure": "a calculated one from the Open Quantum Materials Database"}, "values": {"host_band_gap_eV": 1.34, "stable_charges": [2, 1, 0], "further_charges_may_be_stable": true, "transition_levels": [{"charges": "+2/+1", "above_valence_band_eV": 1.27, "below_conduction_band_eV": 0.07, "kind": "shallow donor"}, {"charges": "+1/0", "above_valence_band_eV": 1.33, "below_conduction_band_eV": 0.02, "kind": "shallow donor"}], "formation_energy_with_fermi_level_at_valence_band_top_eV": {"+2": 0.49, "+1": 1.76, "0": 3.08}, "formation_energy_with_fermi_level_in_mid_gap_eV": 1.83, "growth_for_these_energies": {"favours_the_defect": "most", "chemical_potentials_from_elements_at_0_K_eV": {"Sm": -5.39, "Ag": 0.0}, "in_equilibrium_with": ["the phases into which the crystal would decompose, in its place", "elemental Ag", "solid Ag₂Se from the Materials Project", "solid AgIn₅S₈ from the Materials Project", "solid AgInSe₂ from the Materials Project", "solid Sm₃InS₆ from the Materials Project"]}}, "ground_state": {"method": "r²SCAN+rVV10", "program": "our DFT code", "energy_above_hull_meV_per_atom": 7, "magnetic_order": "none"}, "notes_on_the_results": {"notes": ["Aligned by the mean electrostatic potential, HSE06's valence-band top lies 0.43 eV below r²SCAN+rVV10's, and its conduction-band bottom 0.23 eV above r²SCAN+rVV10's, whose gap is 0.68 eV with the supercell's settings. Unless it is said below, a deep level stays put while those edges move, so its depth changes by that edge's shift.", "The level (+2/+1) is shallow: no deeper state of its electron was found by a search that began in PBEsol, and a hydrogen-like model with a calculated band mass of 0.13 free-electron masses binds it by roughly 0.072 eV. The level (+1/0) is shallow: no deeper state of its electron was found by a search that began in PBEsol, and a hydrogen-like model with a calculated band mass of 0.13 free-electron masses binds it by roughly 0.018 eV.", "At a charge of +2, it has 3 S at 2.66 Å and 1 Se at 2.79 Å, where Ag had 3 S at 2.53 Å and 1 Se at 2.67 Å.", "The competing phases have Sm only as trivalent, so a real phase with another valence could raise the defect's least cost. These energies put the crystal 7 meV per atom above its competing phases of other formulas, which is within the functional's error, so it is taken as level with them, which narrows the chemical potentials' range or fixes them.", "The 4f electrons of Sm are held in the core, so any band edge, level or trapping that they would bring is left out. No run was made at a negative charge, since the search stops where PBEsol shows no level of the defect's own for more electrons, so such a state isn't ruled out."]}, "run_times": {"this_property": ["Our DFT code, r²SCAN single point, 2 runs (8 atoms): 11 s (48 k-points) and 28 s (200 k-points) on 4 vCPUs (AMD EPYC).", "Our DFT code, r²SCAN single point with band energies (8 atoms, 128 k-points, bands at 194 k-points): 14 s on 16 vCPUs (AMD EPYC).", "Our DFT code, r²SCAN single point with band energies, 2 runs (8 atoms): 16 s (128 k-points, bands at 5 k-points) and 19 s (5×5×5 k-mesh, bands at 4 k-points) on 4 vCPUs (AMD EPYC).", "Our DFT code, HSE06 single point with band energies (8 atoms, 75 k-points, bands at 1 k-point): 1.7 min on 16 vCPUs (AMD EPYC).", "Our DFT code, r²SCAN DFPT Γ-point phonons, permittivity and Born charges with their ground state (8 atoms, 200 k-points, further k-points of its own for the field's response): 1.9 min on 16 vCPUs (AMD EPYC).", "pydefect, finite-size charge corrections, 9 runs: 2 to 3 s each on 4 vCPUs (AMD EPYC), summing to 24 s.", "Its runs, timed or not, include those on the perfect crystal, and any on an element, but not those behind its hull of competing phases."]}}